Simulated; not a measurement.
{"formula": "ZrW2B4", "space_group": "Immm", "property": "electric field gradients and quadrupole couplings", "method": {"name": "r²SCAN", "program": "dft", "known_error": "In our tests on 74 crystals, 83 quadrupole couplings of various elements lay typically 10% from the measured ones, and within 25% four times in five, though small ones can be far off."}, "notes": ["The gradients are for atoms at rest. Vzz is the tensor's principal value of largest size. A coupling is the size of eQVzz/h, for the isotope's tabulated quadrupole moment Q (Stone, IAEA, INDC(NDS)-0833, 2021). A site's number counts its element's sites in the structure's order.", "Spin–orbit coupling is left out, which can move the gradients at and beside W. In our tests it moved some heavy elements' by next to nothing, and Bi's in Bi₂Se₃ by over half.", "We haven't compared a gradient at W with measurement, so the known error doesn't cover it."], "caution": "Some of these results are doubtful; see the notes after them.", "values": {"sites": {"Zr": {"Vzz_1e21_V_per_m2": -1.44, "asymmetry": 0.95, "isotope": "91Zr", "quadrupole_coupling_size_MHz": 6.11, "highest_NQR_line_MHz": 1.63}, "W": {"Vzz_1e21_V_per_m2": -12.2, "asymmetry": 0.75}, "B1": {"Vzz_1e21_V_per_m2": 0.37, "asymmetry": 0.78, "Vzz_axis": "along c (towards a neighbouring B)", "isotope": "11B", "quadrupole_coupling_size_MHz": 0.365, "highest_NQR_line_MHz": 0.2}, "B2": {"Vzz_1e21_V_per_m2": 0.16, "asymmetry": 0.45, "Vzz_axis": "along a", "isotope": "11B", "quadrupole_coupling_size_MHz": 0.156, "highest_NQR_line_MHz": 0.081}}}, "structure": {"cell": {"a": 3.131, "b": 3.297, "c": 13.889}, "sites": [["Zr", "2a", 0, 0, 0], ["W", "4j", 0.5, 0, 0.1883], ["B", "4i", 0, 0, 0.431], ["B", "4j", 0.5, 0, 0.3623]], "relaxed_in": "r²SCAN", "starting_structure": "a calculated one from the Alexandria database"}, "ground_state": {"method": "r²SCAN", "program": "dft", "energy_above_hull_meV_per_atom": 55, "magnetic_order": "none"}, "notes_on_the_results": {"notes": ["By Löwdin's projections, B1's p orbital along the axis of Vzz holds 0.83 electrons, and the two across it 0.90 each on average; B2's p orbital along the axis of Vzz holds 0.84 electrons, and the two across it 0.92 each on average. These counts move charge from anions to cations, so they compare only between sites with like neighbours, and to about 0.03 electron. In our tests an imbalance of under 0.2 electron followed the gradient poorly.", "At Zr and W, a coarser mesh of k-points may change the gradient by up to a quarter, or by 0.04 × 10²¹ V/m² where it is small.", "Where the asymmetry is near 1, Vzz's sign and axis say little."]}, "run_times": {"this_property": ["r²SCAN single point with electric field gradients, 2 runs (7 atoms): 8 s (2,700 k-points) and 13 s (5,760 k-points) on 16 vCPUs (AMD EPYC).", "r²SCAN single point (7 atoms, 1,296 k-points): 14 s on 4 vCPUs (AMD EPYC).", "Together these used 6.5 vCPU-minutes."]}}